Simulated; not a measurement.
{"formula": "Cs2KScF6", "space_group": "Fm-3m", "property": "spin–orbit splittings at the band edges", "method": {"name": "r²SCAN with spin–orbit coupling", "program": "dft", "known_error": "In our tests on 11 semiconductors with no atom heavier than tellurium, r²SCAN's split-off energies were typically 5% under the measured ones (in Carrier and Wei, arXiv:cond-mat/0403409), while its gaps are usually too narrow, and its spin splittings have had only one test against measurement (Sakano et al., arXiv:1205.3005)."}, "notes": ["The bands, and so the gap, were made self-consistent with spin–orbit coupling, with no atom moved.", "The crystal has an inversion, which with time reversal keeps every level twofold, so no band's spins are split.", "The remaining notes are on the crystal's structure and ground state.", "The gap of a halide in r²SCAN is typically 25 to 35% too narrow, by our tests."], "structure": {"cell": {"a": 9.176}, "sites": [["Cs", "8c", 0.25, 0.25, 0.25], ["K", "4a", 0, 0, 0], ["Sc", "4b", 0.5, 0.5, 0.5], ["F", "24e", 0.2797, 0, 0]], "relaxed_in": "r²SCAN", "starting_structure": "a calculated one from the Materials Project"}, "values": {"r²SCAN_gap_without_the_coupling_eV": 7.9, "r²SCAN_gap_with_the_coupling_eV": 7.88, "valence_top_at": "Γ", "conduction_bottom_at": "Γ", "valence_spin_splitting_meV": 0, "valence_spin_splitting_coefficient_α_eV_Å": 0, "conduction_spin_splitting_meV": 0, "conduction_spin_splitting_coefficient_α_eV_Å": 0}, "ground_state": {"method": "r²SCAN", "program": "dft", "energy_above_hull_meV_per_atom": 0, "magnetic_order": "none"}, "notes_on_the_results": {"notes": ["Without the coupling, the valence edge at Γ is a threefold level. With it, the second pair of levels there lies under 1 meV lower than the first, and the third 31 meV lower. The closest fit to one threefold level has a split-off energy of 31 meV. That doesn't count as a value, since without the coupling another level lies only 139 meV beyond it, and may be among those pairs.", "Without the coupling, the conduction edge at Γ is a threefold level. With it, the second pair of levels there lies under 1 meV higher than the first, and the third 23 meV higher. The closest fit to one threefold level has a split-off energy of 23 meV, with the reverse of the coupling's sign in p orbitals. That doesn't count as a value, since without the coupling another level lies only 62 meV beyond it, and may be among those pairs."]}, "run_times": {"this_property": ["r²SCAN+SOC single point with band energies (10 atoms, 4×4×4 k-mesh, with a search for the band edges over many further k-points): 8 s on 16 vCPUs (Intel Xeon)."]}}